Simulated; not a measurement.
{"formula": "W2Mn3Si", "space_group": "P6_3/mmc", "property": "magnetic ground state among collinear orders", "method": {"name": "r²SCAN", "program": "dft", "known_error": "On metals of V to Ni other than oxides and halides in our tests, it told rightly whether a magnet has a net moment or is an antiferromagnet in 82 of 96, made strong magnets' net moments 14% too large on average, and gave moments to 13 of 22 that have no magnetic order. Its competing phases and elements may have used any of our builds. Put on one zero, their energies agreed within 0.13 meV per atom in nine of ten, but about one magnetic run in fifty ended in another state."}, "notes": ["The moments are spins alone, and a site's is that within a sphere whose radius is about 0.4 of its atom's shortest bond.", "The values with spin–orbit coupling rest on a further run, with no atom moved and the spins started along c. All the others leave it out.", "Plain r²SCAN's moments in the antiferromagnetic metals that we tested were about right where the measured ones are large, but 1 to 2 μB too high where those are about 2 μB or less. Plain r²SCAN also gives moments, small or large, to many metals that have no magnetic order."], "caution": "Some of these results are doubtful; see the notes after them.", "structure": {"cell": {"a": 4.759, "c": 7.762}, "sites": [["W", "4f", "1/3", "2/3", 0.0624], ["Mn", "6h", 0.8294, 0.6588, 0.25], ["Si", "2a", 0, 0, 0]], "relaxed_in": "r²SCAN", "starting_structure": "a calculated one from the Materials Project"}, "values": {"magnetic_order": "antiferromagnetic", "kind_of_order_is_decided_in_this_method": true, "net_moment_μB_per_formula_unit": 0.0, "site_moments_μB": {"W": [0.07, -0.07], "Mn": [1.9, -1.9]}, "with_spin_orbit": {"sizes_of_spin_moments_μB": {"Mn": 1.9}}, "without_it_on_the_same_k_points": {"sizes_of_spin_moments_μB": {"Mn": 1.9}}, "list_of_orders": [{"order": "the ground state's order (spins opposed in none of the Mn–Mn pairs at 2.31 Å and half at 4.12 Å)", "energy_meV_per_magnetic_atom": -19.4}, {"order": "spins opposed in none of the Mn–Mn pairs at 2.31 Å and 1/4 at 4.12 Å", "energy_meV_per_magnetic_atom": -8.0}, {"order": "parallel spins", "energy_meV_per_magnetic_atom": 0}, {"order": "spins opposed in 2/3 of the Mn–Mn pairs at 2.31 Å and 1/3 at 4.12 Å", "energy_meV_per_magnetic_atom": 8.4}]}, "ground_state": {"method": "r²SCAN", "program": "dft", "energy_above_hull_meV_per_atom": 48}, "notes_on_the_results": {"notes": ["By their coarse meshes of k-points, the list's energies can be several meV off.", "Spins are parallel out to 2.44 Å, and opposed in half of the Mn–Mn pairs at 4.12 Å and in all at 4.74 Å. The spins form alternating (001) layers, 3.9 Å apart.", "This is the lowest state found from 19 collinear starts. The list's distances and energies, per Mn, are from rougher runs with fewer k-points, on the structure relaxed from parallel spins. With the two compared states relaxed and with the full k-points, this state lies 23 meV per Mn below parallel spins. The list leaves out further states, from +22 up."]}}